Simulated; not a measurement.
{"guest": "F", "face": "tetragonal MoSi₂(110)", "about": "F in place of Si, from the face inwards. That bears on whether it gathers at the face of a growing film of MoSi2, or is buried in it. The face was cut from the crystal with a = 3.22, c = 7.87 Å, with Mo and Si outermost.", "method": "Plane-wave PAW DFT in VASP 6.6.1, with its usual datasets at 450 eV. rev-vdW-DF2 made the structures, from the proposals of the learned potential PET-MAD. RPBE, BEEF-vdW and r²SCAN+rVV10 are single points on those, with all lengths scaled to each one's own lattice. The face is an ideal one, in a small cell with no other defect, and energies are electronic unless they say otherwise. The slab is Mo18Si36, 11.4 Å thick with its lowest 18 atoms held, in a cell of 0.54 nm² by 24.9 Å. Its k-mesh is 3×3 for structures and 5×5 for energies, which are extrapolated from a Gaussian smearing of 0.2 eV, and have a dipole correction. The slab's runs have no spin, and each state was tested for a magnet from one start in rev-vdW-DF2. Against rev-vdW-DF2's, lengths are +0.5% in RPBE, +0.0% in BEEF-vdW, -0.5% in r²SCAN+rVV10. The guest is counted from HF less ½ H2, in the gas, and the atom that it replaces from solid Si, which needn't be in equilibrium with this compound.", "search": "One Si atom was replaced in each of 3 of its planes. At each site, PET-MAD relaxed 32 starts up to 1.5 Å off the site, and DFT the lowest one or two that stayed within 2.4 Å of it and left the other atoms on theirs. Any structure in which whole planes of the film had slid was set aside, even if lower, since these values are for the unfaulted film. The guest may be lower between the atoms, on top of the face, or where a neighbour has filled the site, none of which is sought here, and nor is any barrier.", "known_errors": ["Our check against measurements, mostly quoted ones, had only lone atoms in pure metals, with no halogen and only two on a lattice site. It added the interstitials' zero-point energies. For the deepest H's energy against the enthalpy of solution in the bulk, in 14 cases (H), rev-vdW-DF2 was off by a mean 0.11 eV (24% of their mean size), and by 21% in the changes between them, which met our mark. The first figure is 42% in RPBE, 52% in BEEF-vdW and 23% in r²SCAN+rVV10. For the face's state against the deepest, beside the enthalpy of segregation, in 15 cases (C, S, Si and H), rev-vdW-DF2 was off by a mean 0.29 eV (23% of their mean size), and by 56% in the changes between them, which missed our mark. The first figure is 25% in RPBE, 25% in BEEF-vdW and 30% in r²SCAN+rVV10. Those on a lattice site were off by 0.70 eV (50%) and 0.75 eV (79%), against measurements that we had marked beforehand as weak.", "In random samples, the differences between a case's states and tops moved by a mean 0.01 eV (1% of their mean size) and at most 0.10 eV, in 174 cases, with two more k-points each way in rev-vdW-DF2. Lone atoms' formation energies then moved by a mean 0.01 eV (1% of their mean size) and at most 0.14 eV, in 171 cases. The Bader charges' grid wasn't tested.", "Our DFT code, a second code with its own datasets, differed on the energies between states and tops by a mean 0.02 eV (1% of their mean size) and at most 0.14 eV, in 122 cases, and in r²SCAN+rVV10 by a mean 0.02 eV (1% of their mean size) and at most 0.15 eV, in 122 cases. It didn't repeat the formation energies.", "On lattice sites, a larger slab moved those differences in rev-vdW-DF2 by a mean 0.11 eV (13% of their mean size) and at most 0.53 eV, in 18 cases, and the formation energies by a mean 0.09 eV (5% of their mean size) and at most 0.59 eV, in 20 cases.", "Between the atoms, a larger slab moved those differences in rev-vdW-DF2 by a mean 0.08 eV (4% of their mean size) and at most 0.37 eV, in 9 cases, and the formation energies by a mean 0.05 eV (4% of their mean size) and at most 0.20 eV, in 9 cases.", "With three times the starts, on the same potential, 1 of 119 states and 1 of 15 tops were new or over 0.05 eV lower."], "sites": [{"site_under_the_outermost_atoms_Å": 0.0, "the_guest_lies": "beside or over the vacancy, rather than in it", "formation_energy_eV": {"rev-vdW-DF2": 0.07, "RPBE": 0.23, "BEEF-vdW": -0.01, "r²SCAN+rVV10": -0.01, "range": "0.24 eV, of values near zero", "signs": "too near zero to tell"}, "energy_over_that_at_4.5_Å_eV": {"rev-vdW-DF2": -3.23, "RPBE": -3.47, "BEEF-vdW": -3.5, "r²SCAN+rVV10": -3.48, "range": "0.27 eV, 8% of their mean size", "signs": "agree"}, "in_rev-vdW-DF2": {"move_off_the_site_Å": 2.3, "height_over_the_clean_face's_outermost_atoms_Å": 1.38, "nearest_neighbours_Å": {"Si": [1.8]}, "bader_charge_e": -0.85, "largest_move_of_a_film_atom_Å": 0.12, "it_and_its_neighbours_Å": "F 0.00 0.00 1.38; Si -0.11 -1.05 -0.07"}}, {"site_under_the_outermost_atoms_Å": 2.3, "the_guest_lies": "in the site", "formation_energy_eV": {"rev-vdW-DF2": 3.3, "RPBE": 3.79, "BEEF-vdW": 3.52, "r²SCAN+rVV10": 3.46, "range": "0.49 eV, 14% of their mean size", "signs": "agree"}, "energy_over_that_at_4.5_Å_eV": {"rev-vdW-DF2": 0.01, "RPBE": 0.08, "BEEF-vdW": 0.04, "r²SCAN+rVV10": 0.0, "range": "0.08 eV, of values near zero", "signs": "too near zero to tell"}, "in_rev-vdW-DF2": {"move_off_the_site_Å": 0.48, "height_over_the_clean_face's_outermost_atoms_Å": -1.98, "nearest_neighbours_Å": {"Mo": [2.26, 2.3], "Si": [2.56, 2.56, 2.63]}, "bader_charge_e": -0.77, "largest_move_of_a_film_atom_Å": 0.44, "it_and_its_neighbours_Å": "F 0.00 0.00 -1.98; Mo 0.76 -1.32 -0.32; Mo -1.14 1.98 -2.25; Si 1.55 2.02 -2.25; Si -2.52 -0.33 -2.25; Si -0.63 1.09 0.33"}}, {"site_under_the_outermost_atoms_Å": 4.5, "the_guest_lies": "in the site", "formation_energy_eV": {"rev-vdW-DF2": 3.29, "RPBE": 3.7, "BEEF-vdW": 3.49, "r²SCAN+rVV10": 3.46, "range": "0.41 eV, 12% of their mean size", "signs": "agree"}, "in_rev-vdW-DF2": {"move_off_the_site_Å": 0.49, "height_over_the_clean_face's_outermost_atoms_Å": -4.53, "nearest_neighbours_Å": {"Mo": [2.18], "Si": [2.49, 2.5, 2.51, 2.51]}, "bader_charge_e": -0.77, "largest_move_of_a_film_atom_Å": 0.1, "it_and_its_neighbours_Å": "F 0.00 0.00 -4.53; Mo -1.09 1.89 -4.55; Si -0.42 0.73 -6.87; Si -0.43 0.74 -2.18; Si 1.63 1.91 -4.55; Si -2.47 -0.45 -4.55"}}], "run_times": ["rev-vdW-DF2 single points on a crystal at several volumes in VASP, 2 runs (2 to 3 atoms): 395 to 444 s each on 16 vCPUs (AMD EPYC).", "RPBE single points on a crystal at several volumes in VASP, 2 runs (2 to 3 atoms): 23 to 72 s each on 16 vCPUs (AMD EPYC).", "BEEF-vdW single points on a crystal at several volumes in VASP, 2 runs (2 to 3 atoms): 395 to 454 s each on 16 vCPUs (AMD EPYC).", "r²SCAN+rVV10 single points on a crystal at several volumes in VASP, 2 runs (2 to 3 atoms): 367 to 568 s each on 16 vCPUs (AMD EPYC).", "a search with the learned potential PET-MAD, 4 runs (54 atoms): 39 to 51 s each on 16 vCPUs (AMD EPYC, Intel Xeon).", "rev-vdW-DF2 relaxation of a slab in VASP, with the learned potential PET-MAD choosing the steps, 6 runs (54 atoms): 353 to 1,203 s each on 16 vCPUs (AMD EPYC, Intel Xeon).", "rev-vdW-DF2 single point on a slab in VASP, with Bader's charges by critic2, 4 runs (54 atoms): 375 to 757 s each on 16 vCPUs (AMD EPYC).", "RPBE, BEEF-vdW and r²SCAN+rVV10 single points on a slab in VASP, 4 runs (54 atoms): 2,159 to 2,623 s each on 16 vCPUs (AMD EPYC, Intel Xeon).", "rev-vdW-DF2 test for spin in VASP, 4 runs (54 atoms): 1,340 to 5,185 s each on 16 vCPUs (AMD EPYC).", "rev-vdW-DF2 relaxation of a molecule, and its single points in four functionals, in VASP, 2 runs (2 atoms): 132 to 278 s each on 16 vCPUs (AMD EPYC, Intel Xeon)."]}